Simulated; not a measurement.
{"formula": "CeCuIn", "space_group": "P-62m", "property": "a calculation that gave no result", "of": {"calculation": "magnetocrystalline anisotropy", "settings": {"functional": "r2SCAN", "self-consistent": false}}, "method": {"name": "magnetocrystalline anisotropy, for the crystal as relaxed in r²SCAN", "program": "dft"}, "notes": ["The remaining notes are on the crystal's structure and ground state.", "r²SCAN leaves the 4f electron of trivalent Ce at the Fermi level, which can make an insulator a metal. A partly filled 4f shell has several states in r²SCAN, and a calculation can end in one that is up to 0.1 eV per atom above the lowest.", "r²SCAN can give a metal moments that are too large, or that the real one lacks, and can choose the wrong order."], "caution": "The crystal's structure or ground state is in some doubt; see the notes after the results.", "structure": {"cell": {"a": 7.394, "c": 4.305}, "sites": [["Ce", "3f", 0.418, 0, 0], ["Cu", "1a", 0, 0, 0], ["Cu", "2d", "1/3", "2/3", 0.5], ["In", "3g", 0.7561, 0, 0.5]], "relaxed_in": "r²SCAN", "starting_structure": "a calculated one from the Materials Project"}, "ground_state": {"method": "r²SCAN", "program": "dft", "energy_above_hull_meV_per_atom": 0, "magnetic_order": "antiferromagnetic"}, "notes_on_the_results": {"notes": ["The anisotropy is not settled, since the spins' response to spin–orbit coupling could not be solved.", "The remaining notes are on the crystal's structure and ground state.", "Learned potentials relaxed some other structures of this formula and put them higher, and DFT didn't calculate them, so one may still be lower.", "In its magnetic order, a distortion shifts atoms by up to 0.03 Å, which is averaged out in the structure that is given."]}, "run_times": {"this_calculation": ["r²SCAN single point with force-theorem magnetic anisotropy, stopped by an error (18 atoms, 120 k-points, spin-polarised): 14 min on 16 vCPUs (AMD EPYC)."]}}